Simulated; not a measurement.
{"formula": "Zr2AuN", "space_group": "Cmcm", "property": "Bader charges", "method": {"name": "r²SCAN, with Bader's analysis of the density", "program": "our DFT code", "known_error": "In our tests on over 100 crystals, our DFT code's and VASP's mean charges of an element differed by 0.01 e in the median, and by about 0.3 e at most, in perchlorates, where our DFT code's match a calculation with all the electrons."}, "notes": ["Sites are numbered by element in the order of the structure's list, and are given only where an element's atoms differ by 0.05 e or more.", "A Bader charge is not an oxidation state: in a salt it's usually smaller, and in an alloy it also counts how the atoms share the space.", "Our own script averages the atoms' charges, and gives any maximum of the density on a bond between two like atoms of a non-metal or metalloid to those atoms.", "Electrons between the atoms, as in an electride, count as an atom's unless the density has a maximum there.", "The values leave out spin–orbit coupling."], "structure": {"cell": {"a": 3.259, "b": 17.184, "c": 4.579}, "sites": [["Zr", "4c", 0, 0.1061, 0.25], ["Zr", "4c", 0, 0.2876, 0.25], ["Au", "4c", 0, 0.4543, 0.25], ["N", "4c", 0, 0.697, 0.25]], "relaxed_in": "r²SCAN", "starting_structure": "a calculated one from the Alexandria database"}, "values": {"mean_charges_e": {"Zr": 1.65, "Au": -1.31, "N": -1.99}, "charges_of_unlike_sites_e": {"Zr1": 1.74, "Zr2": 1.55}, "mean_basin_volumes_Å3": {"Zr": 13.9, "Au": 24.0, "N": 12.3}}, "ground_state": {"method": "r²SCAN", "program": "our DFT code", "energy_above_hull_meV_per_atom": 0, "magnetic_order": "none"}, "run_times": {"this_property": ["Our DFT code, r²SCAN single point with Bader charges (8 atoms, 825 k-points): 24 s on 4 vCPUs (AMD EPYC)."]}}